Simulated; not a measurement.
{"formula": "SrPdF4", "space_group": "I4/mcm", "property": "Seebeck coefficient against doping and temperature", "of": {"carriers": "holes"}, "method": {"name": "Boltzmann equation at a constant relaxation time, on HSE06's bands with spin–orbit coupling, as our own script fitted them to its levels and r²SCAN's", "program": "The DFT code and BoltzTraP2 26.3.1"}, "notes": ["BoltzTraP2 interpolated the bands from 82 k-points that symmetry leaves distinct, and misses further points near the edges by about 1 meV.", "Each mass is that of one parabolic band with as many holes and the same conductivity or Seebeck coefficient.", "The values without an axis are for grains of all orientations side by side.", "While one sign of carrier conducts, the coefficient depends on how the relaxation time changes with energy, and not on its length. The second set of values has scattering in proportion to the density of states, which in doped crystals missed measurements by more, nearly always falling short, and sometimes had the wrong sign.", "Doping only moves the Fermi level in the static crystal's bands, which is crude at 10²¹ per cm³. Phonon drag and polarons are left out, and whether the crystal can be so doped or so heated isn't calculated.", "The remaining notes are on the crystal's structure and ground state.", "In our tests on compounds of Rh, Ir, Pd, Pt or Au with oxygen or a halogen, the gap in r²SCAN was typically 30 to 50% narrower than HSE06's, which may itself be too wide."], "caution": "Some of these results are doubtful; see the notes after them.", "structure": {"cell": {"a": 5.826, "c": 10.68}, "sites": [["Sr", "4a", 0, 0, 0.25], ["Pd", "4d", 0, 0.5, 0], ["F", "16l", 0.1699, 0.6699, 0.1318]], "relaxed_in": "r²SCAN", "starting_structure": "a calculated one from the Materials Project"}, "values": {"net_doping_per_cm3": [1e+18, 1e+19, 1e+20, 1e+21], "seebeck_coefficient_microvolt_per_K": {"300 K": [802, 603, 405, 208], "600 K": [840, 641, 443, 242], "900 K": [850, 652, 453, 252]}, "seebeck_coefficient_with_scattering_by_density_of_states_microvolt_per_K": {"300 K": [737, 539, 341, 150], "600 K": [809, 611, 412, 213], "900 K": [832, 634, 435, 235]}, "seebeck_coefficient_by_axis_microvolt_per_K": {"a": {"300 K": [801, 602, 404, 207], "600 K": [838, 639, 441, 240], "900 K": [848, 650, 451, 250]}, "c": {"300 K": [804, 606, 408, 211], "600 K": [845, 646, 448, 247], "900 K": [854, 656, 457, 256]}}, "conductivity_over_relaxation_time_1e18_per_ohm_m_s": {"300 K": [0.0017, 0.017, 0.17, 1.5], "600 K": [0.0008, 0.008, 0.08, 0.75], "900 K": [0.00052, 0.0052, 0.052, 0.49]}, "conductivity_over_relaxation_time_by_axis_1e18_per_ohm_m_s": {"a": {"300 K": [0.0018, 0.018, 0.18, 1.6], "600 K": [0.00084, 0.0084, 0.083, 0.78], "900 K": [0.00054, 0.0054, 0.054, 0.51]}, "c": {"300 K": [0.0015, 0.015, 0.15, 1.3], "600 K": [0.00073, 0.0073, 0.072, 0.68], "900 K": [0.00048, 0.0048, 0.048, 0.46]}}, "fermi_level_below_the_valence_band_top_eV": {"300 K": [-0.19, -0.13, -0.07, -0.01], "600 K": [-0.44, -0.32, -0.2, -0.08], "900 K": [-0.69, -0.52, -0.34, -0.15]}, "conductivity_mass_in_electron_masses": {"300 K": [17, 17, 17, 19], "600 K": [35, 35, 35, 38], "900 K": [54, 54, 54, 57]}, "seebeck_mass_in_electron_masses": {"300 K": [11, 11, 11, 10], "600 K": [7.3, 7.3, 7.3, 6.9], "900 K": [5.3, 5.3, 5.2, 4.9]}, "highest_power_factor_over_relaxation_time_1e10_W_per_m_K2_s": {"300 K": 6.5, "600 K": 4.4, "900 K": 3.1}, "doping_at_that_power_factor_per_cm3": {"300 K": 1e+21, "600 K": 1e+21, "900 K": 1e+21}, "seebeck_coefficient_at_that_power_factor_microvolt_per_K": {"300 K": 208, "600 K": 242, "900 K": 252}, "gap_of_these_bands_eV": 3.58}, "ground_state": {"method": "r²SCAN", "program": "dft", "energy_above_hull_meV_per_atom": 0, "magnetic_order": "none"}, "notes_on_the_results": {"notes": ["The holes are so heavy that they may hop rather than move in bands, which the calculation assumes.", "The bands are r²SCAN's, corrected by a fit to HSE06's own levels at 36 k-points. Near the edges the fit misses a point that is left out of it by about 3 meV, on average.", "The bands have a gap of 3.58 eV, against a gap of 1.65 eV in r²SCAN with spin–orbit coupling.", "Within 0.3 eV of their top, the valence bands have maxima at the zone-boundary point k = (0, 0, 1) (one valley), at the zone-boundary point k = (0.5, 0.5, 0) (2 valleys, 0.01 eV lower) and at the zone-boundary point k = (0, 0, 1) (one valley, 0.07 eV lower). Here k is in the reciprocal axes of the conventional cell. Valleys with a barrier of under 15 meV between them count as one.", "The highest power factor is sought among the dopings of 10¹⁷ to 10²¹ per cm³ that give the coefficient the carriers' own sign, and leave the Fermi level within 0.5 eV of the gap. At 300, 600 and 900 K it is still rising at one of those limits."], "on_the_method": {"known_error": "In our only tests with gaps over 1 eV in r²SCAN, on three oxides and TiCoSb, whose gaps reach 2.2 eV, it fell short of all 14 measured coefficients, typically by a third."}}, "run_times": {"this_property": ["r²SCAN+SOC single point with band energies, 4 runs (12 atoms, 75 k-points): from 9 s (bands at 6 k-points) to 16 s (bands at 76 k-points) on 16 vCPUs (AMD EPYC), summing to 45 s.", "Gaussian-process model of a hybrid's correction to the bands, 3 runs: 1 to 2 s each on 4 vCPUs (AMD EPYC), summing to 4 s.", "HSE06+SOC single point with band energies, 2 runs (12 atoms, 3×3×3 k-mesh, light settings): 97 s (bands at 12 k-points) and 1.8 min (bands at 18 k-points) on 16 vCPUs (AMD EPYC).", "BoltzTraP2, band interpolation and Boltzmann transport (12 atoms, 10 bands, 82 irreducible k-points): 5 s on 4 vCPUs (AMD EPYC).", "BoltzTraP2, band interpolation and search for valleys (12 atoms, 10 bands, 82 irreducible k-points): 2 s on 4 vCPUs (AMD EPYC).", "Together these used 67 vCPU-minutes."]}}